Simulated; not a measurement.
{"formula": "Ba2Sc2O5", "space_group": "Ima2", "property": "refractive index and optical absorption", "method": {"name": "r²SCAN by independent particles, moved to HSE06's gap, without excitons, local fields, phonons or spin–orbit coupling", "program": "dft", "known_error": "In our tests on 54 crystals with direct gaps over 1.2 eV, it missed the refractive index measured below the gap by 3% on average, while Abbe numbers were about a quarter too high, and absorption near the edge was often only half the measured."}, "notes": ["The remaining notes are on the crystal's structure and ground state.", "The gap in r²SCAN is typically 20 to 30% too narrow, by our tests."], "caution": "The crystal's structure or ground state is in some doubt; see the notes after the results.", "structure": {"cell": {"a": 16.311, "b": 6.064, "c": 5.935}, "sites": [["Ba", "8c", 0.109, 0.0136, 0], ["Sc", "4a", 0, 0, 0.497], ["Sc", "4b", 0.25, 0.5676, 0.0267], ["O", "4b", 0.25, 0.6573, 0.3466], ["O", "8c", 0.0076, 0.7469, 0.2489], ["O", "8c", 0.1372, 0.0493, 0.4856]], "relaxed_in": "r²SCAN", "starting_structure": "a calculated one from the Alexandria database"}, "values": {"refractive_index_at_long_wavelengths": 1.94, "electronic_permittivity": 3.77, "refractive_index_at_589_nm": 1.98, "refractive_index_at_589_nm_by_polarisation": {"along a": 2.0, "along b": 1.98, "along c": 1.97}, "birefringence_at_long_wavelengths": 0.021, "birefringence_at_589_nm": 0.023, "abbe_number": 34, "onset_of_direct_absorption_at_1_per_μm_eV": 4.69, "onset_above_band_gap_eV": 0.49, "onset_of_direct_absorption_at_10_per_μm_eV": 5.45, "direct_absorption_at_589_nm_per_μm": 0, "efficiency_of_an_ideal_solar_cell_0.5_μm_thick_by_direct_absorption_percent": 0.0}, "ground_state": {"method": "r²SCAN", "program": "dft", "energy_above_hull_meV_per_atom": 33, "magnetic_order": "none"}, "notes_on_the_results": {"notes": ["Every transition is moved up by 0.98 eV, which makes the least direct gap 4.21 eV, as in HSE06. That is also its band gap.", "The transition across r²SCAN's least direct gap, at Γ, is weak: its Kane energy 2|p|²/m is 0.16 eV, as a mean over polarisations (0.00 along a, 0.00 along b and 0.48 along c). The first transition at that point whose mean Kane energy is 1 eV or more lies 2.00 eV higher.", "Direct absorption that is under 1 per μm, but can still matter in a thick piece, begins at the least direct gap of 4.21 eV.", "Some polarisation reaches 1 per μm at 4.41 eV, and at 4.73 eV all of them do, a spread of 0.31 eV. By axis, it is first reached at 4.72 eV along a, 4.41 eV along b and 4.65 eV along c. In between, the strongest absorption falls back to 1.5 per μm, at 4.72 eV.", "Up to 11 eV, the mean ε₂, smoothed, has peaks of 4.8 at 7.1 eV and 5.5 at 9.8 eV.", "The onsets share the error of HSE06's gap. In our tests on crystals other than halides to which it gave 4 to 6 eV, HSE06 missed 14 measured band gaps by 0.4 eV on average, nearly always too narrow, and 28 edges of absorption by as much, either way.", "The remaining notes are on the crystal's structure and ground state.", "Another structure of this formula, one from the Materials Project in space group Pbam, lies 15 meV per atom below the crystal."]}, "run_times": {"this_property": ["HSE06 single point with band energies (18 atoms, 32 k-points, bands at 4 k-points): 40 s on 16 vCPUs (AMD EPYC).", "r²SCAN single point with independent-particle optics, 2 runs (18 atoms, 64 k-points): 32 s (1 k-point for the optics, 71 empty bands) and 12 min (100 empty bands) on 4 vCPUs (AMD EPYC).", "Together these used 60 vCPU-minutes."]}}